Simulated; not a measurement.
{"formula": "Sn2Te5", "space_group": "C2/m", "property": "Seebeck coefficient against doping and temperature", "of": {"carriers": "electrons"}, "method": {"name": "Boltzmann equation at a constant relaxation time, on HSE06's bands with spin–orbit coupling, as our own script fitted them to its levels and r²SCAN's", "program": "The DFT code and BoltzTraP2 26.3.1", "known_error": "In our tests on five undoped semimetals at 300 K, it had the wrong sign in two, and missed the measured coefficients by 8 to 79 μV/K, while it gave another, Fe₂VAl, a false gap of about 1 eV. In later tests with the DFT code on ScAs and WSi₂, whose bands overlap by over 1 eV, it had the right signs, and missed their small coefficients by up to 7 μV/K. In our tests on 16 doped crystals with gaps under 1 eV in r²SCAN, it missed 66 measured coefficients by 20 μV/K in the median, and nine in ten by under 70."}, "notes": ["BoltzTraP2 interpolated the bands from 447 k-points that symmetry leaves distinct, and misses further points near the edges by about 3 meV.", "The undoped values hang on the gap, and the coefficient above all on the assumption that electrons and holes have the same relaxation time. At 300 K they hold only for a perfect crystal, since a real one's defects can outnumber so few carriers.", "Each mass is that of one parabolic band with as many electrons and the same conductivity or Seebeck coefficient. Those are of the electrons alone, and count the undoped crystal's own among them.", "The values without an axis are for grains of all orientations side by side. In so low a symmetry the axes are the conductivity's principal ones, which are found anew at each doping and temperature.", "While one sign of carrier conducts, the coefficient depends on how the relaxation time changes with energy, and not on its length. The second set of values has scattering in proportion to the density of states, which in doped crystals missed measurements by more, nearly always falling short, and sometimes had the wrong sign.", "Doping only moves the Fermi level in the static crystal's bands, which is crude at 10²¹ per cm³. Phonon drag and polarons are left out, and whether the crystal can be so doped or so heated isn't calculated."], "caution": "Some of these results are doubtful; see the notes after them.", "values": {"net_doping_per_cm3": [1e+18, 1e+19, 1e+20, 1e+21], "seebeck_coefficient_microvolt_per_K": {"300 K": [-289, -124, -76, -53], "600 K": [-251, -250, -153, -84], "900 K": [30, -254, -219, -107]}, "seebeck_coefficient_with_scattering_by_density_of_states_microvolt_per_K": {"300 K": [-232, -66, 21, -14], "600 K": [-166, -135, 0, 1], "900 K": [103, -90, -47, 8]}, "seebeck_coefficient_by_axis_microvolt_per_K": {"best conducting": {"300 K": [-286, -120, -76, -60], "600 K": [-218, -246, -155, -91], "900 K": [94, -240, -223, -112]}, "second": {"300 K": [-296, -130, -74, -31], "600 K": [-363, -255, -143, -60], "900 K": [-146, -306, -202, -87]}, "third": {"300 K": [-293, -126, -77, -58], "600 K": [-216, -257, -163, -89], "900 K": [-73, -227, -230, -112]}}, "conductivity_over_relaxation_time_1e18_per_ohm_m_s": {"300 K": [0.16, 1.4, 9.5, 50], "600 K": [0.17, 1.1, 8.1, 46], "900 K": [0.69, 1.0, 6.6, 42]}, "conductivity_over_relaxation_time_by_axis_1e18_per_ohm_m_s": {"best conducting": {"300 K": [0.3, 2.7, 17, 92], "600 K": [0.32, 2.1, 14, 87], "900 K": [1.4, 1.8, 12, 79]}, "second": {"300 K": [0.12, 1.1, 8.1, 33], "600 K": [0.12, 0.9, 6.6, 29], "900 K": [0.34, 0.71, 5.0, 26]}, "third": {"300 K": [0.06, 0.56, 3.9, 24], "600 K": [0.073, 0.45, 3.4, 22], "900 K": [0.3, 0.45, 2.8, 19]}}, "undoped_seebeck_coefficient_microvolt_per_K": {"300 K": 136, "600 K": 95, "900 K": 82}, "undoped_seebeck_coefficient_with_scattering_by_density_of_states_microvolt_per_K": {"300 K": 78, "600 K": 106, "900 K": 130}, "undoped_seebeck_coefficient_by_axis_microvolt_per_K": {"best conducting": {"300 K": 257, "600 K": 176, "900 K": 141}, "second": {"300 K": -288, "600 K": -176, "900 K": -91}, "third": {"300 K": -79, "600 K": -46, "900 K": -37}}, "undoped_conductivity_over_relaxation_time_1e18_per_ohm_m_s": {"300 K": 0.0023, "600 K": 0.13, "900 K": 0.71}, "undoped_conductivity_over_relaxation_time_by_axis_1e18_per_ohm_m_s": {"best conducting": {"300 K": 0.005, "600 K": 0.29, "900 K": 1.5}, "second": {"300 K": 0.00098, "600 K": 0.059, "900 K": 0.32}, "third": {"300 K": 0.00089, "600 K": 0.053, "900 K": 0.3}}, "undoped_carriers_of_each_sign_per_cm3": {"300 K": 5800000000000000.0, "600 K": 4.1e+17, "900 K": 3e+18}, "fermi_level_above_the_conduction_band_bottom_eV": {"300 K": [-0.02, 0.07, 0.23, 0.42], "600 K": [-0.11, 0.02, 0.18, 0.4], "900 K": [-0.16, -0.07, 0.12, 0.37]}, "conductivity_mass_in_electron_masses": {"300 K": [0.18, 0.2, 0.3, 0.57], "600 K": [0.23, 0.25, 0.35, 0.61], "900 K": [0.34, 0.35, 0.43, 0.68]}, "seebeck_mass_in_electron_masses": {"300 K": [0.2, 0.22, 0.56, 1.8], "600 K": [0.31, 0.35, 0.68, 1.5], "900 K": [0.57, 0.59, 0.82, 1.3]}, "highest_power_factor_over_relaxation_time_1e10_W_per_m_K2_s": {"300 K": 15, "600 K": 35, "900 K": 51}, "doping_at_that_power_factor_per_cm3": {"300 K": 9e+20, "600 K": 7e+20, "900 K": 6e+20}, "seebeck_coefficient_at_that_power_factor_microvolt_per_K": {"300 K": -58, "600 K": -99, "900 K": -132}, "with_a_coefficient_of_at_least_100_microvolt_per_K": {"highest_power_factor_over_relaxation_time_1e10_W_per_m_K2_s": {"300 K": 2.3, "600 K": 35}, "doping_at_that_power_factor_per_cm3": {"300 K": 2e+19, "600 K": 7e+20}, "seebeck_coefficient_at_that_power_factor_microvolt_per_K": {"300 K": -100, "600 K": -100}}, "gap_of_these_bands_eV": 0.32}, "structure": {"cell": {"a": 14.419, "b": 4.288, "c": 9.673, "beta": 124.97}, "sites": [["Sn", "4i", 0.3779, 0, 0.6386], ["Te", "2a", 0, 0, 0], ["Te", "4i", 0.1191, 0, 0.5709], ["Te", "4i", 0.3899, 0, 0.0872]], "relaxed_in": "r²SCAN+rVV10", "starting_structure": "a calculated one from the Alexandria database"}, "ground_state": {"method": "r²SCAN+rVV10", "program": "dft", "energy_above_hull_meV_per_atom": 74, "magnetic_order": "none"}, "notes_on_the_results": {"notes": ["The bands are r²SCAN's, corrected by a fit to HSE06's own levels at 41 k-points. Near the edges the fit misses a point that is left out of it by about 7 meV, on average.", "The bands have a gap of 0.32 eV, against a gap of 0.13 eV in r²SCAN with spin–orbit coupling. HSE06 was made self-consistent on a thin k-mesh, which can widen a narrow gap by about 0.05 eV.", "Within 0.3 eV of their bottom, the conduction bands have minima at the zone-boundary point k = (1, 0, 0) (one valley) and at a point near k = (0.6, 0, −0.45) (2 valleys, 0.16 eV higher). Here k is in the reciprocal axes of the conventional cell. Valleys with a barrier of under 15 meV between them count as one.", "The undoped crystal's own electrons and holes change the coefficient by 10 μV/K or more up to 10¹⁸ per cm³ at 600 K and up to 10¹⁹ at 900 K, and the second set's often at heavier doping and lower temperature too. Those values, of which some even have their sign reversed, hang on the gap, and on giving electrons and holes the same relaxation time.", "The highest power factor is sought among the dopings of 10¹⁷ to 10²¹ per cm³ that give the coefficient the carriers' own sign, and leave the Fermi level within 0.5 eV of the gap. At 300 and 600 K its coefficient is under 100 μV/K in size, so the carriers' own conduction of heat would leave a poor thermoelectric.", "The remaining notes are on the crystal's structure and ground state.", "In r²SCAN+rVV10, a gap as narrow as this crystal's is often half the real one, or less."]}, "run_times": {"this_property": ["r²SCAN single point, 2 runs (7 atoms): 7 s (180 k-points) and 10 s (48 k-points) on 4 vCPUs.", "r²SCAN single point with band energies, 2 runs (7 atoms, 108 k-points): 18 s (bands at 27 k-points) and 40 s (bands at 169 k-points) on 4 vCPUs (Intel Xeon Platinum 8375C).", "r²SCAN+SOC single point with band energies, 9 runs (7 atoms, 81 k-points): from 10 s (bands at 19 k-points) to 30 s (bands at 97 k-points) on 16 vCPUs, summing to 2.9 min.", "Gaussian-process model of a hybrid's correction to the bands, 3 runs: 1 s each on 4 vCPUs (AMD EPYC), summing to 3 s.", "HSE06+SOC single point with band energies, 2 runs (7 atoms, 24 k-points, light settings): 90 s (bands at 12 k-points) and 96 s (bands at 18 k-points) on 16 vCPUs (AMD EPYC).", "BoltzTraP2, band interpolation and Boltzmann transport (7 atoms, 6 bands, 447 irreducible k-points): 22 s on 4 vCPUs (AMD EPYC).", "BoltzTraP2, band interpolation and search for valleys (7 atoms, 6 bands, 447 irreducible k-points): 18 s on 4 vCPUs (AMD EPYC).", "Together these used 1.7 vCPU-hours."]}}